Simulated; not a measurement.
{"formula": "Co2MnFe3(PO4)6", "space_group": "R3", "property": "orbital make-up of the electronic states", "method": {"name": "r²SCAN+U (U = 2.3 eV on Co, 1.7 eV on Mn and 2.5 eV on Fe), with Löwdin's projections of the states", "program": "our DFT code", "known_error": "In our tests on eleven compounds of Cr to Ni, VASP's U, which acts on other orbitals than our DFT code's, gave the d states 1 to 9 points more of the valence edge, in one made the lowest empty state another band's, and moved the d states' centre up by up to 0.4 eV and the anion's p down by up to 0.6 in the five where those were compared, while another choice of orbitals often changes a share by 10 to 60% of itself."}, "notes": ["Our DFT code projects the states on free atoms' orbitals, made orthogonal by Löwdin's method, and our own script averages over energy, so counts and shares are approximate.", "A shell's centre is the mean energy of the middle 80% of its filled states, over all its element's atoms, and its marks are the means around their 10% and 90% points. Its count includes its share of the bonds, so a formally empty shell has one too.", "What a shell has below the lowest energy that is counted, as in the 2s bands of N, O and F, is left out, so its count can be short.", "Energies are from the valence-band top, and states are counted down to −12 eV. A shell may have gaps between its marks, so its centre is a mean and needn't be a level. Weight in a distant band can pull a mark far out, and the centre too.", "The U lowers the filled states of the shell that it acts on and raises the empty ones, so these figures depend on its size.", "The shares of the highest filled and the lowest empty state are means over any states that are degenerate with them. Those within 0.3 eV can differ, since a flatter band nearby can outweigh that state.", "The rest of the states lies in shells that aren't named, such as most elements' outer s, or in no orbital, as between the atoms. Most metals' empty p shells aren't projected on, so their neighbours' counts and shares take in part of that weight.", "The remaining notes are on the crystal's structure and ground state.", "In our tests on oxides, the gap in r²SCAN with a U missed measured ones by 0.5 eV on average, and was about as often too wide as too narrow.", "r²SCAN+U can choose the wrong magnetic order, or give one to a crystal that really has none."], "caution": "The crystal's structure or ground state is in some doubt; see the notes after the results.", "structure": {"cell": {"a": 8.514, "c": 20.249}, "sites": [["Co", "3a", 0, 0, -0.0013], ["Co", "3a", 0, 0, 0.4979], ["Mn", "3a", 0, 0, 0.6407], ["Fe", "3a", 0, 0, 0.1449], ["Fe", "3a", 0, 0, 0.3565], ["Fe", "3a", 0, 0, 0.8537], ["P", "9b", 0.0016, 0.2981, 0.2518], ["P", "9b", 0.0037, 0.7099, 0.7473], ["O", "9b", 0.012, 0.1778, 0.927], ["O", "9b", 0.0091, 0.2032, 0.3131], ["O", "9b", 0.0239, 0.817, 0.8092], ["O", "9b", 0.0176, 0.8299, 0.4242], ["O", "9b", 0.1322, 0.4671, 0.8556], ["O", "9b", 0.1476, 0.6727, 0.3521], ["O", "9b", 0.1723, 0.6869, 0.7357], ["O", "9b", 0.1693, 0.4934, 0.2435]], "relaxed_in": "r²SCAN+U (U = 2.3 eV on Co, 1.7 eV on Mn and 2.5 eV on Fe)", "starting_structure": "a calculated one from the Materials Project"}, "values": {"filled_shells": {"Co 3d": {"electrons_per_atom": 7.0, "centre_eV": -3.69, "lower_mark_eV": -6.9, "upper_mark_eV": -0.7}, "Mn 3d": {"electrons_per_atom": 4.8, "centre_eV": -4.45, "lower_mark_eV": -7.1, "upper_mark_eV": -1.4}, "Fe 3d": {"electrons_per_atom": 5.6, "centre_eV": -5.61, "lower_mark_eV": -7.7, "upper_mark_eV": -1.7}, "P 3p": {"electrons_per_atom": 1.0, "centre_eV": -5.25, "lower_mark_eV": -7.2, "upper_mark_eV": -2.4}, "O 2p": {"electrons_per_atom": 5.1, "centre_eV": -3.06, "lower_mark_eV": -7.1, "upper_mark_eV": -0.5}}, "shares_within_0.3_eV_of_the_valence_band_top_percent": {"O 2p": 84, "Co 3d": 8, "Fe 3d": 5, "Mn 3d": 1, "the rest": 2}, "shares_within_0.3_eV_of_the_conduction_band_bottom_percent": {"Co 3d": 73, "O 2p": 24, "Fe 3d": 1, "the rest": 1}, "shares_of_the_highest_filled_state_percent": {"O 2p": 99, "the rest": 1}, "shares_of_the_lowest_empty_state_percent": {"Co 3d": 74, "O 2p": 23, "Fe 3d": 1, "the rest": 1}, "other_spins_edge_below_the_valence_band_top_eV": 0.09, "other_spins_edge_above_the_conduction_band_bottom_eV": 1.21, "top_and_bottom_have_opposite_spins": false}, "ground_state": {"method": "r²SCAN+U", "program": "our DFT code", "energy_above_hull_meV_per_atom": 41, "magnetic_order": "ferrimagnetic", "kind_of_order_is_decided_in_this_method": false}, "notes_on_the_results": {"notes": ["The remaining notes are on the crystal's structure and ground state.", "The magnetic order is undecided, since the runs disagree on how the lowest states rank.", "Against the structure on which the magnetic orders were first compared, the lowest one's relaxation strains the crystal by up to 1.0% and shifts atoms by up to 0.09 Å.", "The electrons with a U may settle in several states, and this is the lowest that a search found in this cell."]}, "run_times": {"this_property": ["Our DFT code, r²SCAN+U single point with density of states (36 atoms, 5×5×5 k-mesh, 8×8×8 k-mesh for the density of states, spin-polarised): 14 min on 16 vCPUs (AMD EPYC)."]}}